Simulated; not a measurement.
{"formula": "TaNbCr4", "space_group": "F-43m", "property": "relaxed structure and formation energy", "method": {"name": "r²SCAN", "program": "dft", "known_error": "On alloys and other crystals with few anions or none in our tests, it missed measured formation enthalpies by 0.05 eV per atom and volumes by 1.5% on average. Its competing phases and elements may have used one too. Put on one zero, their energies agreed within 0.13 meV per atom in nine of ten, but about one magnetic run in fifty ended in another state."}, "notes": ["A learned potential took the relaxation's first steps, and DFT finished it. No distortion of lower symmetry was looked for, except any that an order of spins or orbitals brings, so the crystal may be unstable against one.", "The values with spin–orbit coupling rest on a further run, with no atom moved. All the others leave it out.", "The hull is built from a list of measured and predicted phases of these elements, in the same method. Most of those were relaxed by a learned potential and then loosely by DFT, which in a few left the potential's cell as it was.", "In our tests the cohesive energies of 22 transition metals missed by 0.4 eV per atom on average, and a compound carries its elements' errors in proportion.", "The states at the Fermi level are averaged over about 0.1 eV.", "The formation energy is relative to bcc Ta, bcc Nb and antiferromagnetic bcc Cr.", "Our list of phases has no other structure of this formula, so none was compared.", "r²SCAN puts the magnetic metals Cr, Fe and Co too low in energy beside many of their compounds, so one that has been made can seem unstable, most of all where that element is among its competing phases. In our tests, the formation energies of CoSb, Co₂P, Zr₂Co, HfCo₂, FeGe, FeSi and Cr₃Si lay about 0.1 to 0.2 eV per atom above measured ones, but those of Pt's alloys with Cr or Fe (CrPt₃, FePt, FePt₃ and Fe₃Pt) lay about as far below."], "values": {"formation_energy_eV_per_atom": 0.105, "energy_above_hull_meV_per_atom": 106, "cohesive_energy_eV_per_atom": 4.62, "band_gap_eV": 0.0, "states_at_fermi_level_per_eV_per_atom": 0.89, "unenhanced_sommerfeld_coefficient_mJ_per_K2_per_mol_of_atoms": 2.11, "density_g_per_cm3": 9.73, "volume_Å3_per_atom": 13.71, "magnetic_order": "none", "formation_energy_with_spin_orbit_eV_per_atom": 0.101, "band_gap_with_spin_orbit_eV": 0.0, "states_at_fermi_level_with_spin_orbit_per_eV_per_atom": 0.92, "dimensions_of_bonding": 3, "is_polar": false, "nearest_neighbours_Å": {"Cr–Cr": 2.44, "Nb–Cr": 2.86, "Ta–Cr": 2.86}, "neighbours": {"Ta": "12 Cr at 2.86 Å and 4 Nb at 2.99 Å", "Nb": "12 Cr at 2.86 Å and 4 Ta at 2.99 Å", "Cr": "6 Cr at 2.44 Å, 3 Ta at 2.86 Å and 3 Nb at 2.86 Å [icosahedron]"}, "lowest_mixture_of_other_formulas": [{"formula": "Cr", "share_of_atoms": 0.667}, {"formula": "Ta2Nb3", "space_group": "C2/m", "share_of_atoms": 0.278, "formation_energy_eV_per_atom": -0.005, "structure_is_by_analogy": true}, {"formula": "Ta", "space_group": "P-42_1m", "share_of_atoms": 0.056, "formation_energy_eV_per_atom": -0.01, "lies_below_the_elements_reference": true, "structure_is_from": "the Materials Project"}], "energy_above_that_mixture_meV_per_atom": 106}, "structure": {"cell": {"a": 6.903}, "sites": [["Ta", "4a", 0, 0, 0], ["Nb", "4c", 0.25, 0.25, 0.25], ["Cr", "16e", 0.625, 0.625, 0.625]], "relaxed_in": "r²SCAN", "before_relaxation": {"source": "a calculated one from the Open Quantum Materials Database", "space_group": "F-43m", "cell": {"a": 6.912}, "sites": [["Ta", "4a", 0, 0, 0], ["Nb", "4c", 0.25, 0.25, 0.25], ["Cr", "16e", 0.625, 0.625, 0.625]]}}, "notes_on_the_results": {"notes": ["The relaxed crystal is itself among the listed phases, one from OQMD.", "No lower state came from starting with parallel or opposed spins."]}, "run_times": {"relaxation_and_ground_state": ["The learned potential PET-OMat, first guess at the structure, which DFT may not use (6 atoms): 9 s on 4 vCPUs (AMD EPYC).", "r²SCAN single point, 20 runs: from 6 s (6 atoms, 432 k-points, light settings) to 77 s (12 atoms, 216 k-points, spin-polarised, light settings) on 4 vCPUs (AMD EPYC), summing to 7.9 min.", "r²SCAN relaxation (6 atoms, 8×8×8 k-mesh, 4 steps): 11 s on 4 vCPUs (AMD EPYC).", "r²SCAN relaxation, 5 runs (12 atoms): from 24 s (256 k-points, 5 steps) to 68 s (192 k-points, spin-polarised, 11 steps) on 16 vCPUs (AMD EPYC), summing to 3.9 min.", "r²SCAN single point with band energies (6 atoms, 8×8×8 k-mesh, bands at 108 k-points): 17 s on 4 vCPUs (AMD EPYC).", "r²SCAN single point with density of states (6 atoms, 6×6×6 k-mesh, 12×12×12 k-mesh for the density of states): 8 s on 4 vCPUs (AMD EPYC).", "r²SCAN+SOC single point with density of states (6 atoms, 6×6×6 k-mesh, 12×12×12 k-mesh for the density of states): 15 s on 16 vCPUs (AMD EPYC).", "Together these used 1.7 vCPU-hours."]}}